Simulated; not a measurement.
{"formula": "Ba4InBi4", "space_group": "P4_2/nmc", "property": "electric field gradients and quadrupole couplings", "method": {"name": "r²SCAN+rVV10", "program": "dft", "known_error": "In our tests on 74 crystals, 83 quadrupole couplings of various elements lay typically 10% from the measured ones, and within 25% four times in five, though small ones can be far off."}, "notes": ["The gradients are for atoms at rest. Vzz is the tensor's principal value of largest size. A coupling is the size of eQVzz/h, for the isotope's tabulated quadrupole moment Q (Stone, IAEA, INDC(NDS)-0833, 2021, and for Bi arXiv:2503.19488). The gradients are calculated with harder PAW data than usual, which can change the gradients at elements other than Bi by about a tenth.", "Spin–orbit coupling is left out, which can move the gradients at and beside In and Bi. In our tests it moved some heavy elements' by next to nothing, and Bi's in Bi₂Se₃ by over half."], "caution": "Some of these results are doubtful; see the notes after them.", "structure": {"origin_choice": 2, "cell": {"a": 10.212, "c": 7.363}, "sites": [["Ba", "8g", 0.25, 0.0135, 0.5487], ["In", "2a", 0.75, 0.25, 0.75], ["Bi", "8g", 0.25, 0.5094, 0.034]], "relaxed_in": "r²SCAN+rVV10", "starting_structure": "a calculated one from the Alexandria database"}, "values": {"sites": {"Ba": {"Vzz_1e21_V_per_m2": -3.24, "asymmetry": 0.51, "isotope": "137Ba", "quadrupole_coupling_size_MHz": 18.5, "highest_NQR_line_MHz": 9.64}, "In": {"Vzz_1e21_V_per_m2": 1.13, "asymmetry": 0.0, "isotope": "115In", "quadrupole_coupling_size_MHz": 21.1, "highest_NQR_line_MHz": 3.52}, "Bi": {"Vzz_1e21_V_per_m2": 52.0, "asymmetry": 0.16, "Vzz_axis": "towards a neighbouring In", "isotope": "209Bi", "quadrupole_coupling_size_MHz": 530, "highest_NQR_line_MHz": 88.2}}}, "ground_state": {"method": "r²SCAN+rVV10", "program": "dft", "energy_above_hull_meV_per_atom": 50, "magnetic_order": "none"}, "notes_on_the_results": {"notes": ["By Löwdin's projections, Bi's p orbital along the axis of Vzz holds 1.06 electrons, and the two across it 1.35 each on average. These counts move charge from anions to cations, so they compare only between sites with like neighbours, and to about 0.03 electron. In our tests such counts followed large changes of a gradient, but not always those of about 10%.", "At Ba and In, a coarser mesh of k-points may change the gradient by up to a quarter, or by 0.04 × 10²¹ V/m² where it is small.", "The remaining notes are on the crystal's structure and ground state.", "Spin–orbit coupling takes the ground state's density of states at the Fermi level from 0.53 to 0.40 per eV per atom."]}, "run_times": {"this_property": ["r²SCAN+rVV10 single point with electric field gradients, 2 runs (18 atoms, 800 eV cutoff): 65 s (175 k-points) and 99 s (250 k-points) on 16 vCPUs (AMD EPYC).", "r²SCAN+rVV10 single point (18 atoms, 175 k-points): 38 s on 16 vCPUs (AMD EPYC).", "Together these used 54 vCPU-minutes."]}}